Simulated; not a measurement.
{"formula": "TiIr2Be", "space_group": "Fm-3m", "property": "orbital make-up of the electronic states", "method": {"name": "r²SCAN, with Löwdin's projections of the states", "program": "our DFT code", "known_error": "In our tests on 61 crystals, our DFT code and VASP agreed within 0.05 eV on a centre and 1 point on a share nine times in ten, but another choice of orbitals often changes a share by 10 to 60% of itself, and typically moves a centre by 0.1 eV, or by 0.3 for an early metal's d and 0.7 for a metal's p."}, "notes": ["Our DFT code projects the states on free atoms' orbitals, made orthogonal by Löwdin's method, and our own script averages over energy, so counts and shares are approximate.", "A shell's centre is the mean energy of the middle 80% of its filled states, over all its element's atoms, and its marks are the means around their 10% and 90% points. Its count includes its share of the bonds, so a formally empty shell has one too.", "Energies are from the Fermi level, and states are counted down to −12 eV, or −17 for Ti 3d. A shell may have gaps between its marks, so its centre is a mean and needn't be a level. Weight in a distant band can pull a mark far out, and the centre too.", "Densities of states are of both spins, and are converged to about 5%, except beside narrow peaks and in dips. Those at the Fermi level are averaged over about 0.1 eV, so beside a steep edge they take in its tail.", "The rest of the states lies in shells that aren't named, such as most elements' outer s, or in no orbital, as between the atoms. Most metals' empty p shells aren't projected on, so their neighbours' counts and shares take in part of that weight.", "These states are calculated without spin–orbit coupling, which would split Ir 5d."], "caution": "The crystal's structure or ground state is in some doubt; see the notes after the results.", "values": {"filled_shells": {"Ti 3d": {"electrons_per_atom": 2.8, "centre_eV": -3.91, "lower_mark_eV": -6.5, "upper_mark_eV": -1.6}, "Ir 5d": {"electrons_per_atom": 7.9, "centre_eV": -4.12, "lower_mark_eV": -6.3, "upper_mark_eV": -2.2}}, "states_at_the_fermi_level_per_eV_per_atom": 0.018, "mean_states_per_eV_per_atom_in_ranges_from_the_fermi_level": {"−1.5 to 0 eV": 0.14, "−0.3 to 0 eV": 0.009, "0 to 0.3 eV": 0.16, "0 to 1.5 eV": 0.89}, "shares_at_the_fermi_level_percent": {"Ir 5d": 89, "Ti 3d": 7, "the rest": 4}, "states_at_the_fermi_level_per_eV_per_atom_of_its_element": {"Ti 3d": 0.005, "Ir 5d": 0.031}}, "structure": {"cell": {"a": 5.919}, "sites": [["Ti", "4a", 0, 0, 0], ["Ir", "8c", 0.25, 0.25, 0.25], ["Be", "4b", 0.5, 0.5, 0.5]], "relaxed_in": "r²SCAN", "starting_structure": "a calculated one from the Open Quantum Materials Database"}, "ground_state": {"method": "r²SCAN", "program": "our DFT code", "energy_above_hull_meV_per_atom": 0, "magnetic_order": "none"}, "notes_on_the_results": {"notes": ["Within 1.5 eV of the Fermi level the density of states, per eV and atom and averaged over about 0.1 eV, is highest (1.38) at +0.75 eV. Within 1.5 eV of the Fermi level it is lowest (0.008) at −0.10 eV.", "The remaining notes are on the crystal's structure and ground state.", "The ground state's bands, in r²SCAN, touch or overlap only slightly, and that functional can close a real gap."]}, "run_times": {"this_property": ["Our DFT code, r²SCAN single point with density of states (4 atoms, 10×10×10 k-mesh, 19×19×19 k-mesh for the density of states): 10 s on 4 vCPUs (Intel Xeon)."]}}